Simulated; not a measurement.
{"formula": "CuNb3O8", "space_group": "P2_1/c", "property": "the band gap in LAK, TASK, mTASK or HLE17, semilocal stand-ins for a hybrid", "method": {"name": "a meta-GGA made for gaps, starting from the crystal as relaxed in r²SCAN", "program": "VASP 6.6.1", "settings": {"functional": "LAK"}, "run_in": "LAK", "in_general": "Each meta-GGA is self-consistent on the ground state's structure and magnetic order, without spin–orbit coupling. Against measured gaps, our mean signed errors for s–p semiconductors and for insulators over 4.5 eV were: TASK +0.1 and −0.5 eV, mTASK +0.4 and +0.5, LAK −0.2 and −2.4, HLE17 −0.3 and −1.7, and r²SCAN −0.6 and −2.5. All were low for oxides with empty d shells, and TASK averaged −0.7 in oxides and fluorides. VASP gives the levels, and our own scripts find the band edges. Any check in GPAW calls Libxc through a wrapper of our own for LAK and HLE17, and makes some of its PAW files afresh."}, "values": {"band_gap_in_LAK_in_eV": 0.83, "excess_of_the_least_direct_gap_over_the_band_gap_in_LAK_in_eV": 0.08}, "structure": {"cell": {"a": 7.523, "b": 5.047, "c": 15.314, "beta": 107.35}, "sites": [["Cu", "4e", 0.2409, 0.244, 0.0801], ["Nb", "4e", 0.0164, 0.7448, 0.1645], ["Nb", "4e", 0.2478, 0.7494, 0.4242], ["Nb", "4e", 0.4911, 0.2378, 0.3324], ["O", "4e", 0.0032, 0.0692, 0.0987], ["O", "4e", 0.0849, 0.581, 0.7844], ["O", "4e", 0.1475, 0.0734, 0.4527], ["O", "4e", 0.2349, 0.6025, 0.1549], ["O", "4e", 0.2782, 0.0781, 0.8452], ["O", "4e", 0.3507, 0.6028, 0.5387], ["O", "4e", 0.416, 0.0724, 0.2182], ["O", "4e", 0.4585, 0.5737, 0.8995]], "relaxed_in": "r²SCAN", "starting_structure": "a calculated one from the Materials Project"}, "notes_on_the_results": {"notes": ["Band gap in LAK, by VASP, on the structure that r²SCAN gave: 0.83 eV, indirect, from the zone-boundary point k = (0.5, 0.5, −0.5) to a point near k = (0, 0.26, 0). The least direct gap is 0.90 eV, at a point near k = (0, 0.36, 0). Here k is in the reciprocal axes of the conventional cell.", "Band gap in r²SCAN itself, by our DFT code in the ground state: 0.85 eV, indirect, from the zone-boundary point k = (0.5, 0.5, −0.5) to a point near k = (0, 0.26, 0)."]}, "run_times": {"this_calculation": ["VASP, LAK ground state and band-edge search (48 atoms, 36 k-points): 2.3 h on 16 vCPUs (AMD EPYC)."]}}